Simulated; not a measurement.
{"formula": "LiCeBr5", "space_group": "C2/c", "property": "orbital make-up of the electronic states", "method": {"name": "r²SCAN+rVV10, with Löwdin's projections of the states", "program": "our DFT code", "known_error": "In our tests on 61 crystals, our DFT code and VASP agreed within 0.05 eV on a centre and 1 point on a share nine times in ten, but another choice of orbitals often changes a share by 10 to 60% of itself, and typically moves a centre by 0.1 eV, or by 0.3 for an early metal's d and 0.7 for a metal's p."}, "notes": ["Our DFT code projects the states on free atoms' orbitals, made orthogonal by Löwdin's method, and our own script averages over energy, so counts and shares are approximate.", "A shell's centre is the mean energy of the middle 80% of its filled states, over all its element's atoms, and its marks are the means around their 10% and 90% points. Its count includes its share of the bonds, so a formally empty shell has one too.", "Energies are from the valence-band top, and states are counted down to −12 eV, or −17 for Ce 5d and Br 4p. A shell may have gaps between its marks, so its centre is a mean and needn't be a level. Weight in a distant band can pull a mark far out, and the centre too.", "The shares of the highest filled and the lowest empty state are means over any states that are degenerate with them. Those within 0.3 eV can differ, since a flatter band nearby can outweigh that state.", "The rest of the states lies in shells that aren't named, such as most elements' outer s, or in no orbital, as between the atoms. Most metals' empty p shells aren't projected on, so their neighbours' counts and shares take in part of that weight.", "The d shell of Ce is wide enough to take in part of the neighbours' states, so its weight in the filled states can be too high.", "These states are calculated without spin–orbit coupling, which would split Br 4p and Ce 4f.", "The remaining notes are on the crystal's structure and ground state.", "r²SCAN leaves the 4f electron of trivalent Ce at the Fermi level, which can make an insulator a metal. A partly filled 4f shell has several states in r²SCAN, and a calculation can end in one that is up to 0.1 eV per atom above the lowest.", "The gap of a halide in r²SCAN+rVV10 is typically 25 to 35% too narrow, by our tests."], "caution": "The crystal's structure or ground state is in some doubt; see the notes after the results.", "structure": {"cell": {"a": 10.678, "b": 9.278, "c": 10.725, "beta": 116.97}, "sites": [["Li", "4e", 0, 0.1361, 0.25], ["Ce", "4c", 0.25, 0.25, 0], ["Br", "4e", 0, 0.6846, 0.25], ["Br", "8f", 0.1122, 0.3193, 0.1541], ["Br", "8f", 0.1754, 0.0358, 0.4836]], "relaxed_in": "r²SCAN+rVV10", "starting_structure": "a calculated one from the Alexandria database"}, "values": {"filled_shells": {"Ce 5d": {"electrons_per_atom": 2.0, "centre_eV": null, "lower_mark_eV": null, "upper_mark_eV": -1.0}, "Ce 4f": {"electrons_per_atom": 1.0, "centre_eV": -0.73, "lower_mark_eV": -1.5, "upper_mark_eV": -0.3}, "Br 4p": {"electrons_per_atom": 5.3, "centre_eV": -1.18, "lower_mark_eV": -2.3, "upper_mark_eV": -0.3}}, "shares_within_0.3_eV_of_the_valence_band_top_percent": {"Br 4p": 95, "Ce 4f": 4, "Ce 5d": 1, "the rest": 1}, "shares_within_0.3_eV_of_the_conduction_band_bottom_percent": {"Ce 4f": 96, "Br 4p": 4}, "shares_of_the_highest_filled_state_percent": {"Br 4p": 99, "Ce 5d": 1}, "shares_of_the_lowest_empty_state_percent": {"Ce 4f": 100}}, "ground_state": {"method": "r²SCAN+rVV10", "program": "our DFT code", "energy_above_hull_meV_per_atom": 71, "magnetic_order": "none"}, "notes_on_the_results": {"notes": ["Part of Ce 5d lies far down, among the s bands, which pull its lower mark down to −13.4 eV, and can pull its centre too, which comes out at −3.08 eV, so neither is given as a value.", "The remaining notes are on the crystal's structure and ground state.", "Its Ce comes out tetravalent, with no moment, which is doubtful in a compound without N, O, F or Cl: in our tests Ce was trivalent in all 30 such compounds that had a gap and a measured structure, though most of their formulas ask for that. So the real crystal, if it exists, may have moments on Ce, and then a narrower gap or none, whatever the method's usual error."]}, "run_times": {"this_property": ["Our DFT code, r²SCAN+rVV10 single point with density of states (14 atoms, 4×4×4 k-mesh, 9×9×9 k-mesh for the density of states): 53 s on 16 vCPUs (AMD EPYC)."]}}